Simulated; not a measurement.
{"formula": "HgCd2Te2Se", "space_group": "Cmc2_1", "property": "Seebeck coefficient against doping and temperature", "of": {"carriers": "electrons"}, "method": {"name": "Boltzmann equation at a constant relaxation time, on HSE06's bands with spin–orbit coupling, as our own script fitted them to its levels and r²SCAN's", "program": "The DFT code and BoltzTraP2 26.3.1", "known_error": "In our tests on 16 doped crystals with gaps under 1 eV in r²SCAN, it missed 66 measured coefficients by 20 μV/K in the median, and nine in ten by under 70."}, "notes": ["BoltzTraP2 interpolated the bands from 110 k-points that symmetry leaves distinct, and misses further points near the edges by about 1 meV.", "Each mass is that of one parabolic band with as many electrons and the same conductivity or Seebeck coefficient. Those are of the electrons alone, and count the undoped crystal's own among them.", "The values without an axis are for grains of all orientations side by side.", "While one sign of carrier conducts, the coefficient depends on how the relaxation time changes with energy, and not on its length. The second set of values has scattering in proportion to the density of states, which in doped crystals missed measurements by more, nearly always falling short, and sometimes had the wrong sign.", "The highest power factor is sought among the dopings of 10¹⁷ to 10²¹ per cm³ that give the coefficient the carriers' own sign, and leave the Fermi level within 0.5 eV of the gap.", "Doping only moves the Fermi level in the static crystal's bands, which is crude at 10²¹ per cm³. Phonon drag and polarons are left out, and whether the crystal can be so doped or so heated isn't calculated.", "The remaining notes are on the crystal's structure and ground state.", "Without spin–orbit coupling, a narrow gap in r²SCAN+rVV10 of a compound of Sb, Te, Hg or Tl can be too wide as well as too narrow.", "With spin–orbit coupling a gap in r²SCAN+rVV10 is usually too narrow, so it needn't be nearer the real one than the gap without."], "caution": "Some of these results are doubtful; see the notes after them.", "structure": {"cell": {"a": 13.528, "b": 7.801, "c": 7.404}, "sites": [["Hg", "4a", 0, 0.1631, 0], ["Cd", "8b", 0.158, 0.3232, 0.4751], ["Te", "8b", 0.1656, 0.3336, 0.8561], ["Se", "4a", 0, 0.1575, 0.361]], "relaxed_in": "r²SCAN+rVV10", "starting_structure": "a calculated one from the Alexandria database"}, "values": {"net_doping_per_cm3": [1e+18, 1e+19, 1e+20, 1e+21], "seebeck_coefficient_microvolt_per_K": {"300 K": [-169, -54, null, null], "600 K": [-258, -103, null, null], "900 K": [-314, -146, null, null]}, "seebeck_coefficient_with_scattering_by_density_of_states_microvolt_per_K": {"300 K": [-121, -21, null, null], "600 K": [-197, -50, null, null], "900 K": [-247, -81, null, null]}, "seebeck_coefficient_by_axis_microvolt_per_K": {"a": {"300 K": [-170, -54, null, null], "600 K": [-258, -103, null, null], "900 K": [-314, -146, null, null]}, "b": {"300 K": [-169, -53, null, null], "600 K": [-258, -103, null, null], "900 K": [-313, -145, null, null]}, "c": {"300 K": [-169, -54, null, null], "600 K": [-258, -104, null, null], "900 K": [-314, -146, null, null]}}, "conductivity_over_relaxation_time_1e18_per_ohm_m_s": {"300 K": [0.34, 2.7, null, null], "600 K": [0.31, 2.6, null, null], "900 K": [0.28, 2.4, null, null]}, "conductivity_over_relaxation_time_by_axis_1e18_per_ohm_m_s": {"a": {"300 K": [0.31, 2.5, null, null], "600 K": [0.28, 2.3, null, null], "900 K": [0.25, 2.2, null, null]}, "b": {"300 K": [0.34, 2.6, null, null], "600 K": [0.3, 2.5, null, null], "900 K": [0.27, 2.3, null, null]}, "c": {"300 K": [0.38, 3.0, null, null], "600 K": [0.34, 2.9, null, null], "900 K": [0.31, 2.7, null, null]}}, "undoped_seebeck_coefficient_microvolt_per_K": {"600 K": -528, "900 K": -350}, "undoped_seebeck_coefficient_with_scattering_by_density_of_states_microvolt_per_K": {"600 K": -648, "900 K": -426}, "undoped_seebeck_coefficient_by_axis_microvolt_per_K": {"a": {"600 K": -524, "900 K": -344}, "b": {"600 K": -502, "900 K": -336}, "c": {"600 K": -554, "900 K": -367}}, "undoped_conductivity_over_relaxation_time_1e18_per_ohm_m_s": {"600 K": 0.0016, "900 K": 0.037}, "undoped_conductivity_over_relaxation_time_by_axis_1e18_per_ohm_m_s": {"a": {"600 K": 0.0015, "900 K": 0.033}, "b": {"600 K": 0.0016, "900 K": 0.036}, "c": {"600 K": 0.0018, "900 K": 0.04}}, "undoped_carriers_of_each_sign_per_cm3": {"600 K": 4500000000000000.0, "900 K": 1.2e+17}, "fermi_level_above_the_conduction_band_bottom_eV": {"300 K": [0.03, 0.19, null, null], "600 K": [-0.01, 0.18, null, null], "900 K": [-0.08, 0.15, null, null]}, "conductivity_mass_in_electron_masses": {"300 K": [0.082, 0.1, null, null], "600 K": [0.092, 0.11, null, null], "900 K": [0.1, 0.12, null, null]}, "seebeck_mass_in_electron_masses": {"300 K": [0.073, 0.084, null, null], "600 K": [0.078, 0.087, null, null], "900 K": [0.084, 0.091, null, null]}, "highest_power_factor_over_relaxation_time_1e10_W_per_m_K2_s": {"300 K": 1.0, "600 K": 2.8, "900 K": 5.1}, "doping_at_that_power_factor_per_cm3": {"300 K": 2e+18, "600 K": 6e+18, "900 K": 1e+19}, "seebeck_coefficient_at_that_power_factor_microvolt_per_K": {"300 K": -138, "600 K": -130, "900 K": -132}, "gap_of_these_bands_eV": 0.78}, "ground_state": {"method": "r²SCAN+rVV10", "program": "dft", "energy_above_hull_meV_per_atom": 35, "magnetic_order": "none"}, "notes_on_the_results": {"notes": ["The bands are r²SCAN's, corrected by a fit to HSE06's own levels at 38 k-points. Near the edges the fit misses a point that is left out of it by about 2 meV, on average.", "The bands have a gap of 0.78 eV, against a gap of 0.43 eV in r²SCAN with spin–orbit coupling.", "Within 0.3 eV of their bottom, the conduction bands have minima at Γ (one valley).", "The undoped values hang on the gap, and the coefficient above all on the assumption that electrons and holes have the same relaxation time. At 600 K they hold only for a perfect crystal, since a real one's defects can outnumber so few carriers. At 300 K the gap is too wide for the sums to give them.", "A null Seebeck coefficient at one doping is where the Fermi level would lie over 0.5 eV beyond the gap, which wasn't calculated."]}, "run_times": {"this_property": ["r²SCAN single point, 2 runs (12 atoms): 14 s (3×3×3 k-mesh) and 35 s (5×5×5 k-mesh) on 4 vCPUs (AMD EPYC).", "r²SCAN single point with band energies (12 atoms, 72 k-points, bands at 76 k-points): 23 s on 16 vCPUs (AMD EPYC).", "r²SCAN single point with band energies (12 atoms, 72 k-points, bands at 4 k-points): 23 s on 4 vCPUs (AMD EPYC).", "r²SCAN+SOC single point with band energies, 6 runs (12 atoms, 60 k-points): from 31 s (bands at 4 k-points) to 71 s (bands at 51 k-points) on 16 vCPUs (AMD EPYC), summing to 5.1 min.", "Gaussian-process model of a hybrid's correction to the bands, 3 runs: 1 to 2 s each on 4 vCPUs (Intel Xeon), summing to 5 s.", "HSE06+SOC single point with band energies, 5 runs (12 atoms, 3×3×3 k-mesh, bands at 6 k-points, light settings): 4.2 to 5.6 min each on 16 vCPUs (AMD EPYC), summing to 23 min.", "BoltzTraP2, band interpolation and Boltzmann transport (12 atoms, 14 bands, 110 irreducible k-points): 8 s on 4 vCPUs (Intel Xeon).", "BoltzTraP2, band interpolation and search for valleys (12 atoms, 14 bands, 110 irreducible k-points): 6 s on 4 vCPUs (Intel Xeon).", "Together these used 7.8 vCPU-hours."]}}